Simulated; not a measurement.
{"formula": "Y3CuGeSe7", "space_group": "P6_3", "property": "relaxed structure and formation energy", "method": {"name": "r²SCAN", "program": "dft", "known_error": "On compounds other than oxides and halides in our tests, it missed measured formation enthalpies by 0.06 eV per atom and volumes by 1.6% on average. Its competing phases and elements may have used any of our builds. Put on one zero, their energies agreed within 0.13 meV per atom in nine of ten, but about one magnetic run in fifty ended in another state."}, "notes": ["A learned potential took the relaxation's first steps, and DFT finished it. No distortion of lower symmetry was looked for, except any that an order of spins or orbitals brings, so the crystal may be unstable against one.", "The hull is built from a list of measured and predicted phases of these elements, in the same method. Most of those were relaxed by a learned potential and then loosely by DFT, which in a few left the potential's cell as it was.", "In our tests the cohesive energies of 22 transition metals missed by 0.4 eV per atom on average, and a compound carries its elements' errors in proportion.", "A label such as Se1 counts that element's sites, in the structure's order.", "Our list of phases has no other structure of this formula, so none was compared.", "r²SCAN puts Cu's and Ag's filled d levels too high, so such a compound's gap is typically 0.6 to 1.1 eV too narrow, and can close."], "structure": {"cell": {"a": 10.267, "c": 6.18}, "sites": [["Y", "6c", 0.1406, 0.3573, 0], ["Cu", "2a", 0, 0, 0.4282], ["Ge", "2b", "1/3", "2/3", 0.5832], ["Se", "2b", "1/3", "2/3", 0.2038], ["Se", "6c", 0.0938, 0.5724, 0.7456], ["Se", "6c", 0.1064, 0.2615, 0.4491]], "relaxed_in": "r²SCAN", "before_relaxation": {"source": "a calculated one from the Materials Project", "space_group": "P6_3", "cell": {"a": 10.342, "c": 6.152}, "sites": [["Y", "6c", 0.1367, 0.3562, 0], ["Cu", "2a", 0, 0, 0.441], ["Ge", "2b", "1/3", "2/3", 0.583], ["Se", "2b", "1/3", "2/3", 0.1978], ["Se", "6c", 0.0929, 0.5746, 0.7493], ["Se", "6c", 0.1037, 0.2625, 0.4587]]}}, "values": {"formation_energy_eV_per_atom": -1.481, "energy_above_hull_meV_per_atom": 9, "cohesive_energy_eV_per_atom": 4.63, "band_gap_eV": 1.48, "gap_is_direct": true, "least_direct_gap_eV": 1.48, "density_g_per_cm3": 5.63, "volume_Å3_per_atom": 23.5, "magnetic_order": "none", "dimensions_of_bonding": 3, "is_polar": true, "nearest_neighbours_Å": {"Cu–Se": 2.34, "Ge–Se": 2.34, "Y–Se": 2.85}, "neighbours": {"Y": "8 Se at 2.85 to 3.51 Å and 1 Cu at 3.23 Å", "Cu": "3 Se at 2.34 Å, 2 Cu at 3.09 Å and 3 Y at 3.23 Å [CuSe₃ trigonal plane]", "Ge": "4 Se (1 at 2.34 and 3 at 2.37 Å) [GeSe₄ tetrahedron, angles 103 to 115°]", "Se1": "1 Ge at 2.34 Å and 3 Y at 3.05 Å", "Se2": "1 Ge at 2.37 Å and 3 Y (1 at 2.94, 1 at 3.00 and 1 at 3.22 Å)", "Se3": "1 Cu at 2.34 Å and 4 Y (3 at 2.85 to 2.92 and 1 at 3.51 Å)"}, "shortest_distances_of_other_pairs_Å": {"Y–Ge": 3.79}, "lowest_mixture_of_other_formulas": [{"formula": "Y2Se3", "space_group": "Fddd", "share_of_atoms": 0.625, "formation_energy_eV_per_atom": -2.198, "structure_is_from": "the Materials Project"}, {"formula": "Cu5Ge2Se7", "space_group": "C2", "share_of_atoms": 0.233, "formation_energy_eV_per_atom": -0.311, "structure_is_by_analogy": true}, {"formula": "GeSe2", "space_group": "P2_1/c", "share_of_atoms": 0.138, "formation_energy_eV_per_atom": -0.317, "structure_is_from": "the Materials Project"}, {"formula": "Ge", "share_of_atoms": 0.004}], "energy_above_that_mixture_meV_per_atom": 9}, "measured": ["Measured: density 5.773 g/cm³ (hexagonal, calculated from X-ray cell)."], "notes_on_the_results": {"notes": ["Through its 8 Se, Y shares faces with 2 Y, edges with 4 Y, 1 Cu and 1 Ge, and corners with 6 Y, 2 Cu and 2 Ge. Through its 3 Se, Cu shares edges with 3 Y, and corners with 6 Y. Through its 4 Se, Ge shares edges with 3 Y, and corners with 6 Y.", "The formation energy is relative to hcp Y (ferromagnetic in r²SCAN, unlike the real metal; the moments lower that metal by about 40 meV per Y atom), fcc Cu, diamond Ge and trigonal Se.", "The relaxed crystal is itself among the listed phases, one from the Materials Project, and the Materials Project or the COD lists a sample in its space group.", "No moments survive from a start with parallel spins.", "The band gap is direct, at a point near k = (0, 0, 0.34). Here k is in the reciprocal axes of the conventional cell."]}, "run_times": {"relaxation_and_ground_state": ["The learned potential PET-MAD, first guess at the structure, which DFT may not use (24 atoms): 9 s on 4 vCPUs (AMD EPYC).", "r²SCAN single point (24 atoms, 36 k-points, spin-polarised): 67 s on 4 vCPUs (AMD EPYC).", "r²SCAN single point (24 atoms, 96 k-points): 15 s on 16 vCPUs (AMD EPYC).", "r²SCAN relaxation (24 atoms, 36 k-points, 6 steps): 27 s on 16 vCPUs (AMD EPYC).", "r²SCAN single point with band energies, 2 runs (24 atoms, 36 k-points): 19 s (bands at 13 k-points) and 31 s (bands at 37 k-points) on 16 vCPUs (AMD EPYC).", "Together these used 30 vCPU-minutes."]}}